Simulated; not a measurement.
{"fragment": "Hf(NH2)Br", "formula": "HfH2NBr", "face": "HfN(100)", "about": "Part of a network of reactions for the thermal atomic layer deposition of HfN on itself. The slab was cut from the crystal at rev-vdW-DF2's lattice (a = 4.529 Å), and is 6.9 Å thick, with its lowest 50% of atoms held and Hf and N outermost. In rev-vdW-DF2 it had the lowest surface energy of 6 endings with the film's own formula, of 6 low-index faces that aren't polar, each in its smallest cell. In rev-vdW-DF2's tests of this slab with Cl, CO and an adatom, a finer k-mesh than the energies' moved an energy of adsorption by up to 0.02 eV (1.1%), a wider cell (where the site was the same) by 0.01 eV (0.6%), and more held layers by 0.07 eV (3.0%), where the percentages are of those energies' mean size. Its low work function can bring the program's warning of density in the vacuum, but 7.5 Å more vacuum moved the energies of NH₃, NH₂ and Br by at most 0.001 eV (0.1% of their binding). Vibrations are taken on a rigid slab, so by the reduced mass the stretch of a bond to one of its N, other than H's, can be a quarter or more too low.", "method": "Plane-wave PAW DFT. rev-vdW-DF2 made the structures and vibrations, from starts that learned potentials proposed, and r²SCAN+rVV10, optB88-vdW and RPBE are single points on those structures. optB88-vdW is close kin to rev-vdW-DF2, so their agreement shows little, and RPBE has no dispersion, so it binds large fragments too weakly. A star marks what is adsorbed. Each fragment is alone in its cell on a clean face, where a film that grows is crowded and rough. Energies are electronic, with no zero-point energy unless they say so. The slab is Hf40N40, with its lowest 40 atoms held, in a cell of 1.03 nm² by 22.5 Å, with a dipole correction. Its k-mesh is 2×2 shifted for structures and 3×3 for energies, which are extrapolated from a Gaussian smearing of 0.2 eV. Each energy had a search for lower electronic states. rev-vdW-DF2's also tested for a magnet, and the other methods have spin only where it found one. Free molecules and solids were relaxed in rev-vdW-DF2 too, in cells and meshes of their own, and each method has one cutoff for them and the slab. Atoms count as bonded within 1.22 times the sum of their covalent radii plus 0.1 Å, and hollows of different stacking aren't told apart. Wavenumbers are with the slab held still, so by the reduced mass the stretch of a bond to one of its atoms is too low, by up to about half where that atom is much the lighter.", "search": "The learned potential PET-MAD relaxed 112 starts, which were made by docking it at random sites. It then tried 64 changes to the lowest. Another learned potential relaxed 144 more starts. DFT relaxed 1 of the proposed structures.", "known_errors": ["Against 9 binding energies of H, O and small molecules on Ru, Rh and Ir, derived from measurements, the mean absolute error was 0.33 eV (29% of the mean size) in rev-vdW-DF2, 0.49 (43%) in r²SCAN+rVV10, 0.33 (29%) in optB88-vdW and 0.29 (25%) in RPBE. In rev-vdW-DF2, all of them were too strong. RPBE's error is mostly that of NH₃ and two alkanes, which it binds too weakly or not at all. In rev-vdW-DF2, 7 differences between them of over 0.2 eV (0.61 on average) were 25% off, and 100% had the right sign. So rev-vdW-DF2 missed our pass mark (0.2 eV and 25%, with differences under 50% off and 85% right in sign). Trends between faces are barely tested. No measured case had a halogen, a precursor or a large ligand, or was on Mo or a compound.", "In all 26 whole reactions that were checked against tabulated enthalpies (of metal halides, carbonyls and RuO₄), all four methods put the way from the gaseous precursor to the film too far uphill, by a mean 1.6 to 1.9 eV a molecule (47% to 57% of the mean size). Their spread doesn't show this error, and how it's shared among the steps is unknown.", "A random 75 early fragments were searched again, about three times as hard and from another seed. In rev-vdW-DF2 that found a state over 0.1 eV lower (3% of a mean formation energy) in 6 of them, by at most 0.8 eV. The larger ones among them had had about 50 to 65 starts on PET-MAD, where later ones have 112."], "formation_energy_eV": {"reaction": "Hf(solid) + HBr(g) + NH3(g) → Hf(NH2)Br* + H2(g)", "rev-vdW-DF2": -3.43, "r²SCAN+rVV10": -3.83, "optB88-vdW": -3.69, "RPBE": -2.45, "range": "1.38 eV, 41% of their mean size (0.40 eV without RPBE)", "signs": "agree"}, "in_rev-vdW-DF2": {"bonded": "Hf to 4 Hf and 1 N; Br to 1 Hf; N to 1 Hf", "bonds_to_the_slab_Å": {"Hf1–N(s)": [2.07], "Hf1–Hf(s)": [3.1, 3.11, 3.12, 3.14], "Br2–Hf(s)": [2.87], "N3–Hf(s)": [2.32]}, "own_bonds_Å": {"Hf1–Br2": 2.62, "Hf1–N3": 2.15, "N3–H4": 1.03, "N3–H5": 1.03}, "bader_charge_e": -0.28, "bader_charges_e": {"Hf1": 1.09, "Br2": -0.71, "N3": -1.35, "H4": 0.34, "H5": 0.34}, "work_function_eV": {"clean": 2.87, "with_it": 3.03}, "d_band_centre_of_the_bonded_atoms_when_clean_eV": 1.44, "largest_move_of_a_slab_atom_Å": 0.13, "wavenumbers_cm-1": "45 72 74 95 132 154 195 313 440 484 590 614 1453 3314 3397", "structure_Å": "Hf1 0.00 0.00 2.04; Br2 2.25 -1.11 2.80; N3 -1.91 0.94 2.29; H4 -1.92 1.88 2.72; H5 -2.67 0.39 2.72; Hf(s) -2.07 1.03 -0.02; Hf(s) -1.03 -2.08 -0.04; Hf(s) 1.05 2.07 -0.04; Hf(s) 2.09 -1.05 -0.06; N(s) 0.01 0.00 -0.03"}, "run_times": ["a search for a fragment's poses with the learned potential PET-MAD (85 atoms): 452 s on 16 vCPUs (AMD EPYC).", "relaxations with a learned potential, and not DFT (85 atoms): 20 s on one shared H100.", "rev-vdW-DF2 relaxation of a slab, 2 runs (80 to 85 atoms): 41 to 262 s each on 16 vCPUs (AMD EPYC).", "rev-vdW-DF2 single point on a slab, with a search for lower electronic states, 3 runs (80 to 85 atoms): 29 to 466 s each on 16 vCPUs (AMD EPYC).", "r²SCAN+rVV10 single point on a slab, with a search for lower electronic states, 2 runs (80 to 85 atoms): 256 to 399 s each on 16 vCPUs (Intel Xeon).", "optB88-vdW single point on a slab, with a search for lower electronic states, 2 runs (80 to 85 atoms): 87 to 164 s each on 16 vCPUs (AMD EPYC, Intel Xeon).", "RPBE single point on a slab, with a search for lower electronic states, 2 runs (80 to 85 atoms): 51 to 95 s each on 16 vCPUs (AMD EPYC, Intel Xeon).", "rev-vdW-DF2 force constants of an adsorbate by finite differences in the DFT code (85 atoms): 837 s on 16 vCPUs (AMD EPYC)."]}